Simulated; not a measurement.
{"layers_of": "N", "formula": "N", "series": "Only the coverage changes.", "face": "D0₂₃-ZrAl₃(110)", "about": "Part of a network of reactions for the thermal atomic layer deposition of ZrAl3 on itself. The slab was cut from the crystal at rev-vdW-DF2's lattice (a = 4.007, c = 17.296 Å), and is 8.6 Å thick, with its lowest 57% of atoms held and Al outermost. In rev-vdW-DF2 it had the lowest surface energy of 26 endings of 5 low-index faces that aren't polar, each in its smallest cell, at chemical potentials midway between those of the film's equilibria with its two neighbouring solids. In rev-vdW-DF2's tests of this slab with Cl, CO and an adatom, a finer k-mesh than the energies' moved an energy of adsorption by up to 0.03 eV (1.9%), a wider cell (where the site was the same) by 0.01 eV (0.7%), and more held layers by 0.05 eV (3.6%), where the percentages are of those energies' mean size. The film is taken to be this form of the crystal, though it may grow in another, or be amorphous.", "method": "Plane-wave PAW DFT in our DFT code. rev-vdW-DF2 made the structures and vibrations, from starts that learned potentials proposed, and r²SCAN+rVV10, optB88-vdW and RPBE are single points on those structures. optB88-vdW is close kin to rev-vdW-DF2, so their agreement shows little. RPBE has no dispersion, so it binds large fragments too weakly, to the slab and to each other. A star marks what is adsorbed. Energies are electronic, with no zero-point energy unless they say so. PET-MAD ran with D3 dispersion. The slab is Al66Zr18, with its lowest 48 atoms held, in a cell of 1.47 nm² by 22.5 Å, with a dipole correction. Its k-mesh is 2×2 shifted for structures and 3×3 shifted for energies, which are extrapolated from a Gaussian smearing of 0.2 eV. Each energy had a search for lower electronic states. rev-vdW-DF2's also tested for a magnet, and the other methods have spin only where it found one. Each layer is the lowest that was found with every copy whole and touching the slab, and with no atom of the slab over about 1.8 Å from its site. It has to repeat with the cell, so an order that doesn't fit is missed. Copies may not come within bonding distance, of about 1.25 single bonds, except by metal, Si or B atoms, or as bare P. Nothing here tests a layer against breaking up, or against a compound of the film.", "known_errors": ["Against 9 binding energies of H, O and small molecules on Ru, Rh and Ir, derived from measurements, the mean absolute error was 0.33 eV (29% of the mean size) in rev-vdW-DF2, 0.49 (43%) in r²SCAN+rVV10, 0.33 (29%) in optB88-vdW and 0.29 (25%) in RPBE. In rev-vdW-DF2, all of them were too strong. RPBE's error is mostly that of NH₃ and two alkanes, which it binds too weakly or not at all. In rev-vdW-DF2, 7 differences between them of over 0.2 eV (0.61 on average) were 25% off, and 100% had the right sign. So rev-vdW-DF2 missed our pass mark (0.2 eV and 25%, with differences under 50% off and 85% right in sign). Trends between faces are barely tested. No measured case had a halogen, a precursor or a large ligand, or was on Mo or a compound.", "Against the 7 densest layers seen in vacuum on Ru and Rh, the mean absolute error was 0.10 of a layer (17% of the mean size) in rev-vdW-DF2, 0.14 (23%) in r²SCAN+rVV10, 0.10 (17%) in optB88-vdW and 0.08 (14%) in RPBE. Ours end where one more molecule binds by under 30 kT, partly at assumed temperatures, and Cl's and Br's were 56% and 31% too dense in rev-vdW-DF2, though slow sticking may limit the measured ones. Against 2 measured falls of binding with coverage on Ru, the mean absolute error was 0.18 eV (41% of the mean size) in rev-vdW-DF2, 0.15 (34%) in r²SCAN+rVV10, 0.18 (40%) in optB88-vdW and 0.07 (16%) in RPBE. So rev-vdW-DF2 met our pass mark (20% in the layers, and 0.2 eV and 50% in the falls). No measured case was of a large ligand, or on Mo or a compound.", "For 42 random fragments and faces, a search twice as long from another seed differed by 0.010 eV a copy on average over 216 counts (4% of their mean change with coverage), and 0.24 at worst, where no atom of the slab had moved by over 0.8 Å. Where one had, it was 0.037 eV a copy on average over 69 counts (11% of their mean change with coverage), and 0.23 at worst.", "In 54 random cases with no spin in the narrower cells, VASP's r²SCAN+rVV10 gave the changes in a copy's mean energy with coverage within 0.011 eV of this program's on average (2.4% of their mean size), and 0.05 eV at worst."], "search": "At each count the learned potential PET-MAD began 64 to 128 relaxations, of ordered and random arrangements and of changes to the lowest. Another learned potential also ranked the lowest, with short anneals. DFT relaxed up to 4 of each count, and a lower one may exist.", "reaction": "½ N2(g) → N*", "how_to_read": "A further copy's energy is the mean for those added since the row before. Structures have z from the clean slab's highest atom. Only the last listed copy vibrates, with everything else still, and it needn't be a typical one.", "clean_face_in_rev-vdW-DF2": {"sides_Å": [[12.13, 0.0], [-0.21, 12.12]], "repeats_of_its_smallest_cell": 3, "work_function_eV": 4.21, "highest_atoms_Å": "Zr 9.42 6.63 -1.50; Zr 5.44 2.59 -1.50; Zr 1.26 10.68 -1.50; Zr 10.65 1.44 -1.50; Zr 6.47 9.53 -1.50; Zr 2.50 5.49 -1.50; Al 0.51 3.47 -1.13; Al 8.45 11.56 -1.13; Al 4.48 7.51 -1.12; Al 7.44 4.61 -1.13; Al 3.46 0.57 -1.13; Al 11.41 8.65 -1.13; Al 4.97 5.06 0.00; Al 1.00 1.02 0.00; Al 8.94 9.10 0.00; Al 6.94 7.06 0.00; Al 2.97 3.02 0.00; Al 10.91 11.10 0.00; Al 12.02 6.06 -0.31; Al 8.05 2.02 -0.31; Al 3.87 10.10 -0.31; Al 10.03 4.04 -0.31; Al 5.85 12.12 -0.31; Al 1.88 8.08 -0.31"}, "layers": [{"copies": 1, "per_nm²": 0.7, "each_further_copy_eV": {"rev-vdW-DF2": -1.4, "r²SCAN+rVV10": -1.5, "optB88-vdW": -1.51, "RPBE": -0.92, "range": "0.59 eV, 44% of their mean size (0.11 eV without RPBE)", "signs": "agree"}, "in_rev-vdW-DF2": {"copies_by_their_bonds": {"N to 2 Al and 2 Zr": 1}, "bonds_to_the_slab_Å": {"N–Al": "1.79", "N–Zr": "2.42"}, "mean_bader_charge_e": -2.15, "work_function_eV": 4.22, "largest_move_of_a_slab_atom_Å": 0.38, "the_last_copy's_wavenumbers_cm-1": "190 286 850", "structure_Å": "N 3.97 4.04 0.18"}}, {"copies": 3, "per_nm²": 2.0, "each_further_copy_eV": {"rev-vdW-DF2": -1.31, "r²SCAN+rVV10": -1.36, "optB88-vdW": -1.42, "RPBE": -0.78, "range": "0.64 eV, 53% of their mean size (0.11 eV without RPBE)", "signs": "agree"}, "mean_of_all_copies_eV": {"rev-vdW-DF2": -1.34, "r²SCAN+rVV10": -1.41, "optB88-vdW": -1.45, "RPBE": -0.82}, "in_rev-vdW-DF2": {"copies_by_their_bonds": {"N to 2 Al and 1 Zr": 1, "N to 3 Al and 1 Zr": 1, "N to 2 Al and 2 Zr": 1}, "bonds_to_the_slab_Å": {"N–Al": "1.82 to 1.90", "N–Zr": "2.08 to 2.61"}, "to_the_nearest_other_copy_Å": "2.89 to 3.03", "mean_bader_charge_e": -2.15, "work_function_eV": 4.17, "largest_move_of_a_slab_atom_Å": 0.67, "the_last_copy_is_bonded": "N to 2 Al and 2 Zr", "the_last_copy's_wavenumbers_cm-1": "246 373 773", "structure_Å": "N 9.51 2.58 0.21; N 6.69 3.67 -0.05; N 3.86 4.19 0.21"}}, {"copies": 6, "per_nm²": 4.1, "mean_of_all_copies_eV": {"rev-vdW-DF2": -1.29, "r²SCAN+rVV10": -1.35, "optB88-vdW": -1.41, "RPBE": -0.76}, "in_rev-vdW-DF2": {"copies_by_their_bonds": {"N to 2 Al and 1 Zr": 2, "N to 3 Al and 1 Zr": 2, "N to 2 Al and 2 Zr": 2}, "bonds_to_the_slab_Å": {"N–Al": "1.81 to 1.92", "N–Zr": "2.09 to 2.65"}, "to_the_nearest_other_copy_Å": "2.89 to 3.11", "copies_under_a_slab_atom": 1, "work_function_eV": 4.07, "largest_move_of_a_slab_atom_Å": 0.93, "the_last_copy_is_bonded": "N to 3 Al and 1 Zr", "the_last_copy's_wavenumbers_cm-1": "425 466 688", "structure_Å": "N 5.36 10.59 0.24; N 6.77 3.69 0.00; N 3.93 4.24 0.16; N 9.64 2.53 0.27; N 11.82 12.24 0.24; N 2.55 11.63 0.01"}}, {"copies": 9, "per_nm²": 6.1, "mean_of_all_copies_eV": {"rev-vdW-DF2": -1.22, "r²SCAN+rVV10": -1.29, "optB88-vdW": -1.35, "RPBE": -0.68}, "in_rev-vdW-DF2": {"copies_by_their_bonds": {"N to 3 Al and 1 Zr": 4, "N to 2 Al and 1 Zr": 4, "N to 4 Al": 1}, "bonds_to_the_slab_Å": {"N–Al": "1.80 to 2.06", "N–Zr": "2.03 to 2.77"}, "to_the_nearest_other_copy_Å": "2.62 to 3.21", "copies_under_a_slab_atom": 2, "work_function_eV": 4.07, "largest_move_of_a_slab_atom_Å": 1.43, "the_last_copy_is_bonded": "N to 3 Al and 1 Zr", "the_last_copy's_wavenumbers_cm-1": "375 533 755", "structure_Å": "N 2.45 11.44 -0.04; N 2.13 1.87 0.25; N 10.00 2.62 0.27; N 7.27 0.94 0.04; N 0.71 4.48 -0.11; N 4.07 4.15 0.53; N 5.30 10.65 0.25; N 10.49 5.87 0.33; N 6.97 3.80 -0.06"}}, {"copies": 12, "per_nm²": 8.2, "mean_of_all_copies_eV": {"rev-vdW-DF2": -1.31, "r²SCAN+rVV10": -1.4, "optB88-vdW": -1.45, "RPBE": -0.77}, "in_rev-vdW-DF2": {"copies_by_their_bonds": {"N to 3 Al and 1 Zr": 5, "N to 2 Al and 1 Zr": 4, "N to 4 Al": 1, "N to 3 Al": 1, "N to 2 Al and 2 Zr": 1}, "bonds_to_the_slab_Å": {"N–Al": "1.79 to 2.14", "N–Zr": "2.03 to 2.44"}, "to_the_nearest_other_copy_Å": "2.73 to 3.35", "copies_under_a_slab_atom": 4, "work_function_eV": 3.87, "largest_move_of_a_slab_atom_Å": 1.03, "the_last_copy_is_bonded": "N to 3 Al and 1 Zr", "the_last_copy's_wavenumbers_cm-1": "403 486 734", "structure_Å": "N 2.38 11.39 0.09; N 1.90 1.93 0.25; N 10.06 2.94 0.13; N 7.64 0.89 0.20; N 0.66 4.75 -0.39; N 0.65 8.53 -0.45; N 4.65 1.44 0.11; N 7.89 8.23 0.13; N 3.86 4.44 0.73; N 5.45 10.57 0.35; N 10.62 6.30 0.20; N 6.90 3.74 0.00"}}, {"copies": 15, "per_nm²": 10.2, "mean_of_all_copies_eV": {"rev-vdW-DF2": -1.29, "r²SCAN+rVV10": -1.39, "optB88-vdW": -1.42, "RPBE": -0.77}, "in_rev-vdW-DF2": {"copies_by_their_bonds": {"N to 2 Al and 1 Zr": 6, "N to 3 Al and 1 Zr": 4, "N to 4 Al and 1 Zr": 2, "N to 2 Al and 2 Zr": 1, "N to 4 Al": 1, "N to 3 Al": 1}, "bonds_to_the_slab_Å": {"N–Al": "1.77 to 2.10", "N–Zr": "2.03 to 2.80"}, "to_the_nearest_other_copy_Å": "2.73 to 3.14", "copies_under_a_slab_atom": 6, "work_function_eV": 3.91, "largest_move_of_a_slab_atom_Å": 1.74, "the_last_copy_is_bonded": "N to 2 Al and 1 Zr", "the_last_copy's_wavenumbers_cm-1": "376 470 784", "structure_Å": "N 5.44 10.82 0.41; N 4.24 4.51 0.13; N 2.02 2.25 0.25; N 10.26 5.80 0.40; N 3.14 8.78 0.06; N 0.24 9.28 0.05; N 10.04 11.15 -0.59; N -0.25 0.27 1.39; N 5.89 7.28 -0.61; N 9.37 2.83 0.86; N 4.66 1.57 0.12; N 2.36 11.63 0.20; N 1.37 6.24 0.25; N 7.34 5.60 1.13; N 7.81 9.04 0.65"}}], "denser_layers": "With 16 copies PET-MAD's relaxations left no such layer: one of the slab's atoms left its site (24 starts); two copies came within bonding distance (8 starts). DFT didn't try that count. So the last row is where the search ended, and a real layer may saturate before or after it.", "unevenness": "In rev-vdW-DF2 these counts lie above patches of a thinner and a denser layer: 6 (0.22 eV a cell), 9 (0.88 eV a cell). Either the copies gather into islands, or the denser layer rebuilds the face, or the cell or the search missed a lower arrangement.", "whether_the_methods_agree_on_further_copies": {"margin_eV": 0.05, "on_each_member's_sign": {"agree": 2, "disagree": 0}, "on_each_pair's_order": {"agree": 1, "disagree": 0}}, "doubts": ["Some of these results are doubtful; see the notes after them."], "notes_on_the_results": {"doubts": ["With 6, 9, 12, 15 in the cell, atoms of the slab move by up to 1.7 Å, which the listed structures don't show. So those energies include a lifting of atoms or a rebuilding of the face, which wasn't searched for itself. They can lie several eV a cell above the lowest, so no further copy's energy is listed between such a row and the next."]}, "run_times": ["a search for a fragment's layers with the learned potential PET-MAD (102 atoms): 1,821 s on 16 vCPUs (AMD EPYC).", "anneals by molecular dynamics, and relaxations with a learned potential, and not DFT, 6 runs (85 to 99 atoms): 91 to 110 s each on one shared H100.", "relaxations with a learned potential, and not DFT, 6 runs (85 to 99 atoms): 1 to 2 s each on one shared H100.", "rev-vdW-DF2 relaxation of a slab in our DFT code, 24 runs (84 to 99 atoms): 34 to 305 s each on 16 vCPUs (AMD EPYC, Intel Xeon).", "rev-vdW-DF2 single point on a slab in our DFT code, with a search for lower electronic states, 8 runs (84 to 99 atoms): 20 to 616 s each on 16 vCPUs (AMD EPYC, Intel Xeon).", "r²SCAN+rVV10 single point on a slab in our DFT code, with a search for lower electronic states, 7 runs (84 to 99 atoms): 74 to 382 s each on 16 vCPUs (AMD EPYC, Intel Xeon).", "optB88-vdW single point on a slab in our DFT code, with a search for lower electronic states, 7 runs (84 to 99 atoms): 27 to 95 s each on 16 vCPUs (AMD EPYC, Intel Xeon).", "RPBE single point on a slab in our DFT code, with a search for lower electronic states, 7 runs (84 to 99 atoms): 25 to 113 s each on 16 vCPUs (AMD EPYC, Intel Xeon).", "rev-vdW-DF2 force constants of an adsorbate by finite differences in our DFT code, 6 runs (85 to 99 atoms): 63 to 108 s each on 16 vCPUs (AMD EPYC, Intel Xeon)."]}